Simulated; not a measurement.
{"material": "amorphous Sb₄₀Ge₂₈Te₃₂", "family": "infrared chalcogenide glasses", "design": {"base": "Ge", "second": "Sb", "second_percent": 40, "third": "Te", "third_percent": 32, "fourth": null, "fourth_percent": 0}, "nominal_atomic_percent": {"Ge": 28.0, "Sb": 40.0, "Te": 32.0}, "method": "One cell of this glass, which learned potentials quenched from the melt and DFT then relaxed. One cell's values scatter about the glass's. The melts were cooled under a load, which was chosen to bring six trial glasses near their measured densities. So fast a quench leaves more disorder than a real glass has, and the composition may really crystallise or unmix. VASP then calculated the cells in r²SCAN+rVV10 at one k-point, without spin. A cell counts as relaxed if no force is over 0.15 eV/Å. A learned potential proposes how the ions follow a strain or a field, and directions in which it slides are pinned. That can leave one cell's modulus a fifth too high. The moduli are Voigt's averages, an upper bound. Neighbours are counted within 0.4 Å of the sum of their covalent radii but not across four-membered rings, and their means are over the atoms. The mean bond length averages each kind of bond's median. The formation energy is from the elements' crystals and molecules, whose runs had their own cutoff and k-meshes, with no correction. The electrons' responses are plain r²SCAN's. The spectrum is of independent electrons on a finer mesh, with the empty bands raised by HSE06's shift. Tauc's line is fitted where α is 100,000 to 400,000 per cm. The index is at 1550 nm, from that spectrum alone. The index leaves out the defects' absorption, below the Tauc gap or under 0.25 eV in r²SCAN. A nearly gapless cell's index can be a fifth from the others'.", "check_against_measurements": {"summary": "Against measurements on chalcogenide films and glasses, this method's mean error, and its root-mean-square error in a change, were: density 3% low and 4% (32 cases, and 1 with no value); Young's modulus 14% low and 20% (32 cases); index 7% high and 11% (18 cases); dielectric constant κ 4% high and 24% (8 cases, and 2 with no value); Tauc gap 22% low and 29% (27 cases). Over amorphous materials of all sorts, they were 1% high and 2% for 50 bond lengths, and 1% high and 13% for 53 coordination numbers. Between like materials the Tauc gap did no better than predicting no change. There were too few cases to judge dielectric constant κ. No formation energy or thermal conductivity was compared.", "properties": {"density": {"bar": "met", "least_change_taken_as_resolved": "10%"}, "Young's modulus": {"bar": "missed, with an error in a change of 20%, against a bar of 13% and 44% for predicting no change", "least_change_taken_as_resolved": "22%"}, "refractive index": {"bar": "missed, with an error in a change of 11%, against a bar of 3.5% and 22% for predicting no change", "least_change_taken_as_resolved": "13%"}, "mean bond length": {"bar": "missed, with an error in a change of 2.7% among films, against a bar of 2% and 22% for predicting no change", "least_change_taken_as_resolved": "4%"}, "mean coordination number": {"bar": "missed, with an error in a change of 13% (15% among films), against a bar of 10% and 69% for predicting no change", "least_change_taken_as_resolved": "17%"}}, "failed": {"Tauc gap, between like materials": "an error in a change of 29%, against a bar of 9% and 24% for predicting no change"}}, "atoms_in_the_cell": {"Ge": 28, "Sb": 40, "Te": 32}, "density_g_per_cm3": 5.835, "youngs_modulus_gpa": 34.241, "mean_coordination": 3.16, "mean_bond_length_angstrom": 2.766, "formation_energy_ev_per_atom": 0.092, "refractive_index": 5.407, "bulk_modulus_gpa": 24.937, "shear_modulus_gpa": 13.469, "hse06_gap_between_levels_at_gamma_ev": 0.34, "failures": ["It gave no response to a field. Its gap in r²SCAN is under 0.25 eV, which is too narrow for a finite field."], "structure_from_the_learned_potential": {"cubic_cell_side_angstrom": 14.501, "positions_angstrom": {"Ge": [[0.256, 2.185, 3.361], [5.027, 0.968, 6.871], [8.478, 2.921, 6.353], [12.819, 0.722, 3.95], [13.866, 9.192, 4.825], [6.724, 1.635, 1.253], [1.464, 5.219, 1.602], [2.147, 8.024, 12.637], [6.101, 13.351, 10.093], [8.485, 8.004, 12.561], [5.913, 8.939, 9.611], [1.827, 7.568, 2.247], [4.364, 2.263, 0.632], [7.648, 7.23, 10.32], [7.936, 0.44, 13.864], [12.158, 0.582, 12.633], [8.737, 3.125, 8.857], [9.665, 1.15, 5.081], [3.515, 3.857, 2.329], [2.688, 9.922, 6.036], [3.667, 10.397, 10.256], [8.846, 1.335, 10.62], [4.328, 10.57, 2.629], [0.361, 7.222, 6.046], [10.334, 9.444, 11.725], [14.218, 8.79, 2.47], [10.258, 9.769, 9.197], [7.435, 3.935, 1.86]], "Sb": [[0.622, 5.724, 13.46], [9.978, 13.185, 2.326], [5.53, 5.602, 2.887], [4.89, 11.349, 6.728], [0.539, 11.454, 5.59], [2.874, 13.767, 12.925], [9.913, 4.611, 2.689], [5.16, 6.633, 0.152], [2.289, 5.975, 9.507], [10.653, 1.698, 2.631], [12.327, 4.09, 6.347], [0.34, 12.39, 13.131], [1.24, 1.192, 7.416], [2.834, 0.172, 1.155], [11.15, 11.281, 13.481], [13.688, 2.403, 11.462], [7.436, 11.405, 11.409], [3.161, 9.009, 0.438], [12.207, 12.8, 11.272], [8.348, 13.343, 4.694], [12.65, 12.573, 3.418], [9.943, 2.049, 12.985], [10.449, 9.629, 2.12], [1.968, 1.685, 11.629], [2.095, 12.219, 3.227], [12.171, 7.343, 1.563], [0.281, 3.832, 7.85], [8.386, 12.215, 14.106], [1.982, 4.847, 5.759], [7.937, 8.506, 6.233], [11.004, 4.982, 12.0], [6.853, 9.016, 0.031], [9.654, 6.229, 14.158], [2.722, 2.302, 4.393], [11.148, 12.072, 5.907], [13.612, 8.244, 13.771], [0.856, 10.782, 1.058], [0.636, 1.974, 0.75], [4.202, 4.847, 7.677], [6.017, 0.057, 3.26]], "Te": [[11.154, 9.228, 4.916], [4.324, 7.185, 11.193], [3.614, 2.1, 8.827], [1.146, 10.152, 11.332], [3.546, 13.031, 9.612], [4.95, 10.796, 12.625], [9.153, 5.258, 5.344], [12.733, 6.674, 7.41], [3.413, 8.015, 4.292], [3.588, 13.616, 5.617], [5.38, 7.776, 7.269], [12.76, 3.999, 14.032], [5.537, 12.663, 1.187], [13.217, 14.402, 0.447], [1.601, 8.5, 8.064], [14.447, 0.08, 9.632], [11.276, 3.596, 8.986], [3.697, 3.587, 12.977], [8.219, 7.914, 2.383], [7.339, 4.636, 13.797], [13.881, 4.677, 3.285], [12.295, 7.573, 11.331], [9.871, 13.566, 9.736], [6.082, 2.823, 5.285], [6.372, 1.007, 11.672], [8.232, 10.807, 7.881], [9.671, 7.233, 8.603], [11.904, 0.626, 6.456], [7.131, 14.268, 7.812], [6.983, 4.686, 10.063], [6.426, 10.56, 4.434], [12.491, 10.699, 8.136]]}}, "structure_relaxed_by_dft": {"cubic_cell_side_angstrom": 14.623, "positions_angstrom": {"Ge": [[0.084, 2.391, 3.425], [5.034, 0.804, 6.976], [8.422, 2.823, 6.411], [12.806, 0.723, 3.893], [13.935, 9.321, 4.888], [6.774, 1.718, 1.23], [1.581, 5.588, 1.635], [2.467, 8.275, 13.03], [6.118, 13.49, 10.127], [8.642, 8.027, 12.663], [5.952, 8.914, 9.691], [1.811, 7.927, 2.375], [4.412, 2.462, 0.657], [7.787, 7.263, 10.42], [7.99, 0.524, 13.887], [12.207, 0.713, 12.662], [8.837, 3.127, 8.895], [9.589, 0.998, 5.138], [3.561, 4.112, 2.354], [2.638, 9.906, 6.073], [3.712, 10.458, 10.326], [8.903, 1.359, 10.713], [4.108, 11.12, 2.853], [0.397, 7.205, 5.904], [10.467, 9.51, 11.828], [14.285, 9.178, 2.484], [10.354, 9.744, 9.282], [7.559, 3.989, 1.926]], "Sb": [[0.917, 5.936, 13.561], [9.924, 12.899, 2.357], [5.689, 5.712, 2.995], [4.907, 11.22, 6.795], [0.53, 11.583, 5.591], [2.933, 13.853, 13.308], [10.111, 4.54, 2.795], [5.219, 6.762, 0.324], [2.268, 6.062, 9.628], [10.503, 1.644, 2.698], [12.447, 4.118, 6.336], [0.248, 12.675, 13.266], [1.197, 1.136, 7.488], [2.839, 0.371, 1.33], [11.192, 11.431, 13.554], [13.903, 2.322, 11.396], [7.506, 11.531, 11.38], [3.533, 9.175, 0.791], [12.245, 12.992, 11.341], [8.204, 13.338, 4.692], [12.584, 12.64, 3.417], [10.028, 2.244, 13.036], [10.468, 9.752, 2.121], [2.042, 1.601, 11.859], [1.632, 12.638, 3.092], [12.44, 7.456, 1.608], [0.258, 3.805, 7.9], [8.49, 12.279, 14.042], [2.124, 4.749, 5.913], [7.98, 8.48, 6.268], [11.182, 4.978, 11.937], [7.047, 9.069, 14.616], [9.894, 6.231, 14.167], [2.701, 2.383, 4.258], [11.127, 12.177, 5.93], [13.851, 8.354, 13.895], [0.961, 10.961, 0.881], [0.576, 2.049, 0.792], [4.237, 4.666, 7.954], [5.959, 0.14, 3.243]], "Te": [[11.188, 9.307, 4.849], [4.338, 7.205, 11.296], [3.576, 1.928, 8.986], [1.259, 10.238, 11.599], [3.548, 13.114, 9.745], [5.082, 10.892, 12.673], [9.25, 5.128, 5.415], [12.805, 6.752, 7.302], [3.378, 7.92, 4.474], [3.742, 13.532, 5.595], [5.505, 7.606, 7.378], [13.128, 4.061, 13.831], [5.578, 12.732, 1.283], [13.266, 0.011, 0.404], [1.505, 8.521, 8.125], [14.566, 14.504, 9.641], [11.414, 3.45, 8.939], [3.718, 3.641, 13.028], [8.315, 7.918, 2.358], [7.558, 4.655, 13.988], [13.995, 5.04, 3.102], [12.49, 7.757, 11.459], [10.0, 13.752, 9.749], [5.977, 2.766, 5.435], [6.365, 1.037, 11.707], [8.307, 10.733, 7.967], [9.883, 7.17, 8.808], [11.91, 0.56, 6.442], [7.236, 14.384, 7.87], [7.175, 4.685, 10.315], [6.423, 10.356, 4.526], [12.511, 10.831, 8.192]]}}, "run_times": ["melt and quench on a learned NEP in LAMMPS, and an anneal on PET-MAD-S 1.6, 6 runs (100 atoms): 703 to 983 s each on 4 vCPUs (Intel Xeon).", "r²SCAN+rVV10 relaxation in VASP, 6 runs (100 atoms): 588 to 993 s each on 16 vCPUs (AMD EPYC).", "r²SCAN response to a field in VASP, with no result, 3 runs: 98 to 243 s each on 16 vCPUs (AMD EPYC).", "r²SCAN+rVV10 elastic constants in VASP, 6 runs (100 atoms): 798 to 1,974 s each on 16 vCPUs (AMD EPYC, Intel Xeon).", "HSE06 levels in VASP, 4 runs (100 atoms): 177 to 261 s each on 16 vCPUs (AMD EPYC).", "r²SCAN optical spectrum in VASP, 4 runs (100 atoms): 386 to 755 s each on 16 vCPUs (AMD EPYC, Intel Xeon).", "r²SCAN response to a field in VASP (100 atoms): 2,443 s on 16 vCPUs (AMD EPYC).", "r²SCAN+rVV10 force constants in VASP (100 atoms): 470 s on 16 vCPUs (Intel Xeon)."]}